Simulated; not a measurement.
{"formula": "Cu4SnS4", "space_group": "Pnma", "property": "relaxed structure and formation energy", "method": {"name": "r²SCAN", "program": "dft", "known_error": "On compounds other than oxides and halides in our tests, it missed measured formation enthalpies by 0.06 eV per atom and volumes by 1.6% on average. Its competing phases and elements may have used any of our builds. Put on one zero, their energies agreed within 0.13 meV per atom in nine of ten, but about one magnetic run in fifty ended in another state."}, "notes": ["A learned potential took the relaxation's first steps, and DFT finished it. No distortion of lower symmetry was looked for, except any that an order of spins or orbitals brings, so the crystal may be unstable against one.", "The values with spin–orbit coupling rest on a further run, with no atom moved. All the others leave it out.", "The hull is built from a list of measured and predicted phases of these elements, in the same method. Most of those were relaxed by a learned potential and then loosely by DFT, which in a few left the potential's cell as it was.", "In our tests the cohesive energies of 22 transition metals missed by 0.4 eV per atom on average, and a compound carries its elements' errors in proportion.", "A label such as Cu1 counts that element's sites, in the structure's order.", "The formation energy is relative to fcc Cu, grey Sn and orthorhombic S₈.", "r²SCAN puts Cu's and Ag's filled d levels too high, so such a compound's gap is typically 0.6 to 1.1 eV too narrow, and can close."], "caution": "Some of these results are doubtful; see the notes after them.", "values": {"formation_energy_eV_per_atom": -0.332, "energy_above_hull_meV_per_atom": 55, "cohesive_energy_eV_per_atom": 3.74, "band_gap_eV": 0.0, "states_at_fermi_level_per_eV_per_atom": 0.006, "unenhanced_sommerfeld_coefficient_mJ_per_K2_per_mol_of_atoms": 0.014, "density_g_per_cm3": 5.06, "volume_Å3_per_atom": 18.28, "magnetic_order": "none", "formation_energy_with_spin_orbit_eV_per_atom": -0.33, "band_gap_with_spin_orbit_eV": 0.0, "states_at_fermi_level_with_spin_orbit_per_eV_per_atom": 0.006, "dimensions_of_bonding": 3, "is_polar": false, "nearest_neighbours_Å": {"Cu–S": 2.25, "Sn–S": 2.46}, "neighbours": {"Cu1": "4 S (1 at 2.25, 1 at 2.27 and 2 at 2.50 Å) and 3 Cu (1 at 2.49 and 2 at 2.73 Å) [CuS₄ tetrahedron, uneven bonds, angles 98 to 117°]", "Cu2": "3 S at 2.26 Å and 3 Cu (1 at 2.49 and 2 at 2.90 Å)", "Cu3": "4 S at 2.26 to 2.41 Å and 2 Cu at 2.73 and 2.90 Å [CuS₄ tetrahedron, angles 102 to 113°]", "Sn": "4 S (1 at 2.46, 2 at 2.47 and 1 at 2.48 Å) [SnS₄ tetrahedron, angles 102 to 112°]", "S1 and S3": "4 Cu at 2.26 to 2.50 Å and 1 Sn at 2.47 to 2.48 Å", "S2": "3 Cu (1 at 2.25 and 2 at 2.26 Å) and 1 Sn at 2.46 Å"}, "shortest_distances_of_other_pairs_Å": {"Cu–Sn": 3.53}, "lowest_mixture_of_other_formulas": [{"formula": "Cu3SnS4", "space_group": "I-42m", "share_of_atoms": 0.889, "formation_energy_eV_per_atom": -0.435, "structure_is_from": "Alexandria"}, {"formula": "Cu", "share_of_atoms": 0.111}], "energy_above_that_mixture_meV_per_atom": 55}, "measured": ["Measured: band gap 0.92 eV.", "Measured: band gap 0.92 eV (orthorhombic room-temperature phase, powder, 300 K, diffuse reflectance spectroscopy).", "Measured: density 4.972 g/cm³ (β, orthorhombic, 298 K, from X-rays).", "Measured: formation enthalpy -327.7 kJ/mol (298 K, EMF).", "Measured on Cu4SnS4 (P21/c): volume 18.66 Å³/atom (170 K, diffraction)."], "structure": {"cell": {"a": 13.453, "b": 7.608, "c": 6.429}, "sites": [["Cu", "4c", 0.0742, 0.25, 0.0997], ["Cu", "4c", 0.1663, 0.25, 0.435], ["Cu", "8d", 0.1664, 0.5132, 0.8849], ["Sn", "4c", 0.418, 0.25, 0.8865], ["S", "4c", 0.0904, 0.25, 0.7483], ["S", "4c", 0.419, 0.25, 0.2694], ["S", "8d", 0.1755, 0.0018, 0.2428]], "relaxed_in": "r²SCAN", "before_relaxation": {"source": "a calculated one from the Materials Project", "space_group": "Pnma", "cell": {"a": 13.648, "b": 7.636, "c": 6.437}, "sites": [["Cu", "4c", 0.0675, 0.25, 0.1088], ["Cu", "4c", 0.1582, 0.25, 0.4408], ["Cu", "8d", 0.165, 0.5111, 0.8745], ["Sn", "4c", 0.414, 0.25, 0.8744], ["S", "4c", 0.0867, 0.25, 0.756], ["S", "4c", 0.4159, 0.25, 0.2604], ["S", "8d", 0.1772, 0.0073, 0.2368]]}}, "notes_on_the_results": {"notes": ["The states at the Fermi level are averaged over about 0.1 eV. The mesh of k-points doesn't resolve so few, so they and the Sommerfeld coefficient are only rough.", "Through its 4 S, Cu1 shares edges with 3 Cu, and corners with 5 Cu (Cu–S–Cu 110 to 159°) and 4 Sn. Through its 3 S, Cu2 shares an edge with 1 Cu, and corners with 7 Cu (Cu–S–Cu 79 to 159°) and 3 Sn. Through its 4 S, Cu3 shares an edge with 1 Cu, and corners with 9 Cu (Cu–S–Cu 79 to 128°) and 4 Sn. Through its 4 S, Sn shares corners with 15 Cu.", "Another structure of this formula, a measured one (COD 1560399) in space group P2_1/c, lies 4 meV per atom below the crystal, which counts as a tie, and its volume is about 2% larger.", "The relaxed crystal is itself among the listed phases, one from the Materials Project, and the Materials Project or the COD lists a sample in its space group.", "No lower state came from starting with parallel spins.", "Any gap is under 0.05 eV, as the valence and conduction bands touch or nearly do. They are at most 0.01 eV apart.", "With spin–orbit coupling any gap is at most 0.02 eV."]}, "run_times": {"relaxation_and_ground_state": ["The learned potential PET-MAD, first guess at the structure, which DFT may not use (36 atoms): 15 s on 4 vCPUs (AMD EPYC).", "r²SCAN single point, 3 runs (36 atoms): from 46 s (48 k-points, light settings) to 82 s (48 k-points, spin-polarised, light settings) on 4 vCPUs (Intel Xeon), summing to 2.9 min.", "r²SCAN single point, 2 runs (36 atoms): 3 s (48 k-points, spin-polarised, light settings) and 3 s (144 k-points) on one H100 GPU.", "r²SCAN relaxation (36 atoms, 72 k-points, 4 steps): 46 s on 4 vCPUs (AMD EPYC 9R45).", "r²SCAN single point with band energies, 2 runs (36 atoms, 90 k-points): 3 s (bands at 11 k-points) and 4 s (bands at 93 k-points) on one H100 GPU.", "r²SCAN single point with band energies (36 atoms, 90 k-points, bands at 19 k-points): 61 s on 4 vCPUs (Intel Xeon 6975P-C).", "r²SCAN single point with density of states (36 atoms, 32 k-points, 256-point k-mesh for the density of states): 7 s on one H100 GPU.", "r²SCAN+SOC single point with density of states (36 atoms, 32 k-points, 256-point k-mesh for the density of states): 51 min on 16 vCPUs (Intel Xeon).", "r²SCAN+SOC single point with band energies (36 atoms, 32 k-points, bands at 15 k-points): 2.7 min on 16 vCPUs (Intel Xeon).", "Together these used 15 vCPU-hours and 21 s of an H100."]}}